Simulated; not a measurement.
{"formula": "SmErCr2O8", "space_group": "F222", "property": "relaxed structure and formation energy", "method": {"name": "r²SCAN+U (U = 1 eV on Cr)", "program": "our DFT code", "known_error": "On oxides and halides with a U in our tests, it missed measured formation enthalpies by 0.03 eV per atom and volumes by 1% on average. Its competing phases and elements may have used any of our builds. Put on one zero, their energies agreed within 0.13 meV per atom in nine of ten, but about one magnetic run in fifty ended in another state."}, "notes": ["A learned potential took the relaxation's first steps, and DFT finished it. No distortion of lower symmetry was looked for, except any that an order of spins or orbitals brings, so the crystal may be unstable against one.", "The hull is built from a list of measured and predicted phases of these elements, in the same method. Most of those were relaxed by a learned potential and then loosely by DFT, which in a few left the potential's cell as it was.", "The energies of the metals with a U, and of O₂, F₂ and Cl₂, each have a shift that is fitted to measured formation enthalpies.", "A label such as Cr1 counts that element's sites, in the structure's order.", "Our list of phases has no other structure of this formula, so none was compared.", "Sm and Er are calculated as trivalent, with their 4f electrons held in the core, so those moments and levels are left out. Their PAW files are pslibrary's, regenerated with an added f projector that was set by agreement with VASP.", "Holding 4f in the core leaves false steps in formation energy from one lanthanide to the next. In our tests against measurement, and relative to La₂O₃, the sesquioxides in plain r²SCAN are bound too weakly by 0.4 eV for each Pr, 0.25 for Nd and 0.1 for Sm, and too strongly by up to 0.1 for Tb to Er and 0.2 for Tm. Gd's and Lu's, with 4f in the valence, are 0.15 and 0.2 too weak on that scale. The steps are smaller in alloys. The energy above the hull mostly cancels these steps. A frozen 4f shell overstates the lanthanides' contraction. In our r²SCAN tests against measured cells, insulators' volumes were typically 2% too large with Pr or Nd and 1 to 2% too small with Dy to Tm, against 0.5% too large with Y, La or Lu. Sm's empty 4f level may really lie below the conduction band, and narrow the gap.", "r²SCAN+U can choose the wrong magnetic order, or give one to a crystal that really has none.", "With a U, an order of the d orbitals can distort a crystal far more than it really does."], "caution": "Some of these results are doubtful; see the notes after them.", "values": {"formation_energy_eV_per_atom": -2.793, "energy_above_hull_meV_per_atom": 7, "band_gap_eV": 0.37, "gap_is_direct": false, "least_direct_gap_eV": 0.6, "density_g_per_cm3": 5.7, "volume_Å3_per_atom": 13.34, "magnetic_order_without_4f_moments": "ferromagnetic", "kind_of_order_is_decided_in_this_method": true, "net_moment_without_4f_moments_μB_per_formula_unit": 2.0, "dimensions_of_bonding": 3, "is_polar": false, "nearest_neighbours_Å": {"Cr–O": 1.69, "Er–O": 2.31, "Sm–O": 2.34}, "neighbours": {"Sm": "8 O (4 at 2.34 and 4 at 2.46 Å)", "Er": "8 O (4 at 2.31 and 4 at 2.39 Å) [distorted ErO₈ triangular dodecahedron]", "Cr1": "4 O at 1.70 Å [CrO₄ tetrahedron, angles 103 to 115°]", "Cr2": "4 O at 1.69 Å [CrO₄ tetrahedron, angles 98 to 118°]", "O1": "1 Cr at 1.69 Å, 1 Sm at 2.34 Å and 1 Er at 2.39 Å", "O2": "1 Cr at 1.70 Å, 1 Er at 2.31 Å and 1 Sm at 2.46 Å"}, "shortest_distances_of_other_pairs_Å": {"Sm–Cr": 3.13, "Er–Cr": 3.13, "Sm–Er": 3.9, "Cr–Cr": 3.9}, "lowest_mixture_of_other_formulas": [{"formula": "ErCrO4", "space_group": "I4_1/amd", "share_of_atoms": 0.5, "formation_energy_eV_per_atom": -2.823, "structure_is_from": "the Materials Project"}, {"formula": "SmCrO4", "space_group": "I4_1/amd", "share_of_atoms": 0.5, "formation_energy_eV_per_atom": -2.776, "structure_is_from": "the Materials Project"}], "energy_above_that_mixture_meV_per_atom": 7}, "structure": {"cell": {"a": 6.259, "b": 10.072, "c": 10.156}, "sites": [["Sm", "4a", 0, 0, 0], ["Er", "4c", 0.25, 0.25, 0.25], ["Cr", "4b", 0, 0, 0.5], ["Cr", "4d", 0.25, 0.25, 0.75], ["O", "16k", 0.0732, 0.1574, 0.8362], ["O", "16k", 0.1697, 0.0909, 0.4056]], "relaxed_in": "r²SCAN+U (U = 1 eV on Cr)", "before_relaxation": {"source": "a calculated one from the Alexandria database", "space_group": "I-4m2", "cell": {"a": 7.259, "c": 6.318}, "sites": [["Sm", "2a", 0, 0, 0], ["Er", "2c", 0, 0.5, 0.25], ["Cr", "2b", 0, 0, 0.5], ["Cr", "2d", 0, 0.5, 0.75], ["O", "8i", 0.1862, 0, 0.6704], ["O", "8i", 0.3196, 0, 0.0733]]}}, "notes_on_the_results": {"notes": ["The crystal's structure is within 0.1 Å of space group I-4m2.", "The crystal's relaxation began in space group I-4m2 with 12 atoms in the primitive cell, and didn't keep that symmetry.", "Through its 8 O, Sm shares edges with 4 Er and 2 Cr, and corners with 4 Cr. Through its 8 O, Er shares edges with 4 Sm and 2 Cr, and corners with 4 Cr. Through its 4 O, Cr1 shares edges with 2 Sm, and corners with 4 Er. Through its 4 O, Cr2 shares edges with 2 Er, and corners with 4 Sm.", "The formation energy is relative to rhombohedral Sm, hcp Er (taken without spin, though weak 5d moments would lower that metal by about 20 meV per atom in r²SCAN with 4f frozen), Cr's fitted energy and O₂'s fitted energy.", "Occupations of the d shells' natural orbitals, out of 1 for each spin, with U = 1 eV on Cr: Cr1, majority 0.96, 0.45, 0.42, 0.41, 0.38 and minority 0.37, 0.36 × 2, 0.32, 0.26; Cr2, majority 0.95, 0.44 × 2, 0.39 × 2 and minority 0.39, 0.37, 0.35, 0.32, 0.25.", "The electrons with a U may settle in several states, and this is the lowest that a search found in this cell. The orbitals with a U have less symmetry than the starting structure, and the atoms were free to follow.", "The band gap is indirect, from a point near k = (0.42, 0.99, 0) to a point near k = (0, 0.44, 0). Both edges of the gap belong to the majority spin. The least direct gap within one spin lies at a point near k = (0.18, 0.74, 0). Here k is in the reciprocal axes of the conventional cell.", "In our tests on oxides of tetravalent or pentavalent Cr, so narrow a gap in r²SCAN with a U was typically a quarter of HSE06's. So it may be several times too narrow, though the only one that we could set against measurement was too wide."]}, "run_times": {"relaxation_and_ground_state": ["The learned potential PET-OMat, first guess at the structure, which DFT may not use (12 atoms): 10 s on 4 vCPUs (AMD EPYC).", "Our DFT code, r²SCAN+U single point, 18 runs (12 atoms): from 7 s (5×5×5 k-mesh, light settings) to 44 s (256 k-points, spin-polarised) on 4 vCPUs (AMD EPYC), summing to 4.8 min.", "Our DFT code, r²SCAN+U single point, 8 runs (24 atoms, spin-polarised, light settings): from 13 s (54 k-points) to 28 s (96 k-points) on 16 vCPUs (AMD EPYC), summing to 2.9 min.", "Our DFT code, r²SCAN+U search for the lowest filling of the orbitals, 3 runs (12 atoms, 3×3×3 k-mesh, spin-polarised, light settings): 11 to 86 s each on 4 vCPUs (AMD EPYC), summing to 2.9 min.", "Our DFT code, r²SCAN+U relaxation, 6 runs (spin-polarised): from 10 s (12 atoms, 5×5×5 k-mesh, 3 steps) to 94 s (24 atoms, 128 k-points, 5 steps) on 16 vCPUs (AMD EPYC), summing to 2.7 min.", "Our DFT code, r²SCAN+U single point with band energies, 3 runs (12 atoms, 256 k-points, spin-polarised): from 11 s (bands at 17 k-points) to 21 s (bands at 151 k-points) on 16 vCPUs, summing to 44 s.", "Together these used 2.2 vCPU-hours."]}}